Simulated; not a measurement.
{"formula": "TaMnCoGa", "space_group": "F-43m", "property": "piezoelectric response", "method": {"name": "r²SCAN, from the Berry phases and stresses of strained cells, the Born charges and the vibrations at Γ, at 0 K", "program": "dft", "known_error": "In our tests of r²SCAN on three crystals like wurtzite, d₃₃ was 2 to 20% from the measured one, and a soft crystal's coefficients, or those whose electrons' and atoms' parts largely cancel, can be much further off."}, "notes": ["The coefficients are the independent ones of one domain, in Voigt's notation, with x along a and y in the plane of a and b. e is for a held strain, and d for a free crystal. Both change sign in the inverted crystal.", "The values leave out spin–orbit coupling.", "The remaining notes are on the crystal's structure and ground state.", "r²SCAN puts the magnetic metals Cr, Fe and Co too low in energy beside many of their compounds, so one that has been made can seem unstable, most of all where that element is among its competing phases.", "In an intermetallic compound, boride, carbide or silicide of a transition metal, the gap in r²SCAN can be too wide as well as too narrow."], "caution": "Some of these results are doubtful; see the notes after them.", "structure": {"cell": {"a": 5.894}, "sites": [["Ta", "4a", 0, 0, 0], ["Mn", "4c", 0.25, 0.25, 0.25], ["Co", "4d", 0.75, 0.75, 0.75], ["Ga", "4b", 0.5, 0.5, 0.5]], "relaxed_in": "r²SCAN", "starting_structure": "a calculated one from the Open Quantum Materials Database"}, "values": {"largest_longitudinal_e_C_per_m2": 0.6, "largest_longitudinal_d_pC_per_N": 2.1, "largest_shear_d_pC_per_N": 3.6, "size_of_hydrostatic_d_pC_per_N": 0.0, "largest_longitudinal_g_mV_m_per_N": 4.0, "largest_thickness_coupling_k2_percent": 0.2, "largest_shear_thickness_coupling_k2_percent": 0.4, "largest_clamped_film_e31f_C_per_m2": 0.53, "largest_harvesting_figure_GPa": 0.56, "e_C_per_m2": {"e14": -0.52}, "d_pC_per_N": {"d14": -3.6}, "elastic_constants_GPa": {"C11": 390, "C12": 156, "C44": 144}}, "ground_state": {"method": "r²SCAN", "program": "dft", "energy_above_hull_meV_per_atom": 139, "magnetic_order": "none"}, "notes_on_the_results": {"notes": ["Those differ slightly, which adds to the error of any difference between the runs, and can by itself fail a check.", "The longitudinal e is largest in size along [111], at −0.60 C/m². Of that, −0.52 comes from the electrons with the atoms held, and −0.08 from the atoms' shifts, to which the vibration at 239 cm⁻¹ (49% Co, 37% Ga and 10% Mn, by kinetic energy) gives −0.39.", "A plate's most nearly longitudinal thickness vibration has a coupling k² of up to 0.2%, with the plate's normal along [111]. Along it, the static permittivity with the cell held is 58.0, and the stiffness against stretching is 426 GPa. A shear thickness vibration's k² is up to 0.4%, with the normal along [110]. Its motion is along (x, y, z) = (0.00, 0.00, 1.00), with an e of 0.52 C/m² in size and a stiffness at zero field of 144 GPa. The static permittivity along that normal is 58.0.", "In a film that its substrate holds in the plane, the transverse coefficient e₃₁,f, which is the charge on its faces for a stretch in the plane, is up to 0.53 C/m² in size, with the film's normal along (x, y, z) = (0.44, 0.44, 0.78). With that normal, e₃₁,f is +0.53 C/m² for a stretch along (x, y, z) = (0.71, −0.71, 0.00), against +0.22 for one across that. Of the +0.53, +0.46 comes from the electrons with the atoms held, and +0.07 from the atoms' shifts, to which the vibration at 239 cm⁻¹ (49% Co, 37% Ga and 10% Mn, by kinetic energy) gives +0.34. The harvesting figure e₃₁,f²/ε is up to 0.56 GPa, with the normal along (x, y, z) = (0.44, 0.44, 0.78), where the film's relative permittivity is 58.1.", "In size, the largest longitudinal d is 2.1 pC/N, along [111]. The largest voltage coefficient g of a plate with electrodes on its faces, which is d over the free crystal's permittivity, both along its normal, is 4.0 mV m/N, along [111]. The largest shear coefficient of any cut is 3.6 pC/N in size, with the field along [001], and the shear in the plane normal to the field. The crystal isn't polar, so an equal pressure on all sides gives no polarisation."]}, "run_times": {"this_property": ["r²SCAN DFPT Γ-point phonons, permittivity and Born charges with their ground state (4 atoms, 9×9×9 k-mesh, further k-points of its own for the field's response): 51 s on 4 vCPUs (AMD EPYC).", "r²SCAN single point with Berry-phase polarisation, 2 runs (4 atoms, 11×11×11 k-mesh): 9 to 17 s each on 4 vCPUs (AMD EPYC).", "r²SCAN single point with Berry-phase polarisation (4 atoms, 11×11×11 k-mesh): 43 s on 4 vCPUs (AMD EPYC).", "Together these used 8.0 vCPU-minutes."]}}